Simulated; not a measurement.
{"material": "amorphous SiO₂/largely crystalline HfO₂ with an oxide layer of 75% C and 25% Ag", "family": "dipole layers between amorphous silica and largely crystalline hafnia", "design": {"dopant": "C", "codopant": "Ag", "share": 25}, "added_cations_1e14_per_cm2": {"Ag": 1.81, "C": 5.44}, "method": "Learned potentials made this structure. NEP89 quenched the two films, and PET-MAD relaxed them, and then, with every mass set to 25 u, melted the middle of the stack at 5000 K, held it at 3200 K for 4.5 ps, cooled it to 1400 K in 9 ps and then to 100 K, and relaxed it. r²SCAN in our DFT code at 500 eV (PAW, Γ point, dipole correction) then relaxed it for up to 12 steps, towards 0.12 eV/Å. Atoms tagged 0 stayed where the potentials put them, and those tagged 2 moved as one body. The undoped stacks' and crystalline oxides' values were calculated beforehand in our DFT code, with the same PAW files. A threshold shift is the vacuum step of a blank, which is the same stack with a layer of HfO₂, less this stack's. In trials with C alone, no chain of bonds joined the silica to the hafnia in 12 of 16 cells. The shift of such a cell is that of two separate faces with the oxide between them, and not of a bonded gate stack. About half of the carbon was free CO₂.", "check_against_measurements": {"summary": "This method missed its check against measured shifts twice. At first, against the stack with no layer, only three of La, Al, Y, Mg and Sc had the right sign, where four were asked. The blank was brought in after that, and Ti, Ta, Sr and three lanthanides were tried, the last with Y standing in for them in the melt. Differences between layers were then 0.32 V off (root mean square), where 0.25 was allowed and predicting no change gives 0.44. Against the blank, ten of the 11 shifts were too negative, and two of the three measured as positive weren't reproduced. The most negative shift was about twice the largest reported for it, and for the four new elements with negative measured shifts, differences were no better than predicting none. So the check supports a large change's direction, and not its size. Most measured doses are unknown, and two values are inferred from abstracts. The other elements, and the gap, thickness and energy, are unchecked.", "properties": {"threshold shift": {"bar": "missed, with differences between layers 0.32 V off, where 0.25 was allowed and predicting no change gives 0.44, and two of three measured positive shifts not reproduced", "least_change_taken_as_resolved": "0.75 V"}}}, "limits": "There is no silicon channel, gate metal or fixed charge, and the layer was put at the interface by hand. The potentials have no explicit long-range electrostatics. PET-MAD's energies favour large dipoles more than r²SCAN's do, so it probably exaggerates differences between layers. The slab's free faces can set its gap. The melt's height is fixed by an assumed volume for each oxide, which the added thickness mostly repeats.", "zero_of_the_shifts": "The blank only adds HfO₂ to HfO₂, which should shift nothing, yet its vacuum step lies 0.26 ± 0.05 V from that of the stack with no layer, for an unknown cause. So the zero of these shifts is unsure by about that much, and those from the blank were mostly more negative than the measured ones.", "cells": 117, "threshold_shift_V": {"mean": -0.97, "standard_error": 0.121}, "added_thickness_angstrom": {"mean": 3.28, "standard_error": 0.037}, "slab_gap_r2SCAN_plus_HSE06_opening_eV": {"mean": 3.996, "standard_error": 0.085}, "energy_per_cation_from_crystalline_oxide_eV": {"mean": -0.125, "standard_error": 0.04}, "single_cells_shifts_V": [1.4, 0.75, -3.1, -1.58, -0.75, -0.53, -2.53, -2.45, -2.56, -2.41, -3.3, -2.22, 2.88, 0.2, 0.05, -2.82, -0.76, 2.33, -3.2, -1.99, -1.0, 0.88, -0.42, -1.19, -2.04, 0.17, 0.61, -1.58, -0.64, -0.92, -0.65, -1.4, -0.21, -0.76, 0.12, 0.18, -1.89, -1.79, 0.29, -0.53, -0.69, -1.59, 1.09, -1.02, -0.18, -0.5, 0.09, -0.79, -2.09, -1.93, -3.91, -2.65, -2.23, -1.41, -2.81, -0.53, -0.02, 0.45, -2.49, -1.09, -2.24, 0.09, 1.23, 1.15, -0.22, -0.71, -0.98, -0.04, -2.01, -0.44, -1.38, -1.3, -0.92, -1.36, -1.3, -0.35, -1.48, -2.94, -2.33, -2.67, -0.53, -0.85, 0.12, 0.68, -0.09, -0.91, -2.3, -2.74, -1.39, -1.19, -1.31, -1.3, -1.69, 0.08, -1.94, 2.6, -0.2, 0.79, -2.46, -3.76, -0.44, -0.79, -0.81, -1.12, 1.35, -1.82, -1.02, -1.76, -0.02, -3.14, 0.11, -0.09, 0.4, -1.01, -0.54, -2.72, -1.83], "report": "Means over 117 cells, each ± its standard error. Learned potentials melted, quenched and relaxed them, and r²SCAN relaxed their middles further.\nLeft out: 9 because the gap was under 0.2 eV; 2 because an atom of the melt reached an outer face.\nThreshold shift from the blank: −0.97 ± 0.12 V. Single cells scatter by 1.31 V, with quartiles of −1.93, −0.92 and −0.09 V.\nThat is a dipole of −0.35 ± 0.04 D for each added cation, counted positive where the hafnia's side is positive.\nFrom the stack with no layer, the shift would be −0.70 ± 0.13 V. The check against measurements didn't settle which zero is better.\nFormal ionic charges on the same atoms, with no electronic screening, would give −1.57 ± 0.36 V from the blank.\nIn 4 of the cells, HSE06 at fixed atoms moves the shift by −0.07 ± 0.05 V. That isn't included.\nNo measured shift was compared for Ag.\nNo measured shift was compared for C.\nAg: effective coordination number 3.2, with Ag–O bonds of 2.30 Å. Of its oxygens, 23% also bind Si and 51% Hf. Its depths have a standard deviation of 1.8 Å.\nC: effective coordination number 2.3, with C–O bonds of 1.20 Å. Of its oxygens, 3% also bind Si and 35% Hf. Its depths have a standard deviation of 1.4 Å.\nAgainst the stack with no layer, Si–O–Si bridges change by +3.4 ± 0.1 a cell, and oxygens on just one Si by −6.5 ± 0.2. Against the blank, whose HfO₂ itself opens about two bridges, they change by +5.4 ± 0.1 and −10.7 ± 0.2.\nCells with an O–O bond: 4.\nThickness added to the stack with no layer: +3.28 ± 0.04 Å. The melt was held 3.29 Å taller, by an assumed 45.4 Å³ for each added cation with its oxygen, so this thickness mostly repeats an input.\nGap of the whole slab: 4.00 ± 0.09 eV, against 5.09 in the blank. It is r²SCAN's mean of 2.91 eV, plus the 1.09 eV that HSE06 adds in 4 of the cells.\nIn r²SCAN the highest filled state lies 55% on O, 42% on Ag, with 8% in the two unmelted outer layers. In r²SCAN the lowest empty state lies 48% on O, 20% on Hf, 19% on Ag, 7% on Si, 5% on C, with 30% in the two unmelted outer layers. A state's shares are as our DFT code divides it among the atoms, and another division would give other shares.\nEnergy to take in a cation from Ag₂O (space group 224, relaxed in r²SCAN in VASP) and CO₂ (space group 205, relaxed in r²SCAN in VASP): −0.13 ± 0.04 eV. It includes what the fast quench leaves in the glass.\nIn trials with C alone, no chain of bonds joined the silica to the hafnia in 12 of 16 cells. The shift of such a cell is that of two separate faces with the oxide between them, and not of a bonded gate stack. About half of the carbon was free CO₂.\nr²SCAN's root mean square force on the melted atoms was 0.27 eV/Å before it relaxed them. The largest force left in a cell has a median of 0.70 eV/Å, and is at most 5.23.", "run_times": ["melt and quench of 2 cells with the learned potential PET-MAD, 64 runs (165 atoms): 2,186 to 5,695 s each on 4 vCPUs (AMD EPYC, Intel Xeon).", "r²SCAN relaxation in our DFT code, 126 runs (165 atoms): 220 to 1,682 s each on 16 vCPUs (AMD EPYC, Intel Xeon).", "HSE06 single point in our DFT code, 4 runs (165 atoms): 579 to 944 s each on 16 vCPUs (AMD EPYC, Intel Xeon)."]}